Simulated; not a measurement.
{"formula": "Rb2AsF6", "space_group": "Fm-3m", "property": "electric field gradients and quadrupole couplings", "method": {"name": "r²SCAN", "program": "dft", "known_error": "In our tests on 74 crystals, none a known magnet or with a U, 83 quadrupole couplings lay typically 10% from the measured ones, but small ones can be far off, and in four salts with nearly degenerate d orbitals Fe's Mössbauer splittings were mostly 1.6 to 3 times too large."}, "notes": ["The gradients are for atoms at rest. Vzz is the tensor's principal value of largest size. A coupling is the size of eQVzz/h, for the isotope's tabulated quadrupole moment Q (Stone, IAEA, INDC(NDS)-0833, 2021).", "The gradients are those of the magnetic state, whose order, uneven filling of the orbitals or slight distortion can give a site a gradient or an asymmetry that the structure's symmetry forbids. Where it makes a site's atoms differ, the largest is given. An NQR line leaves out the hyperfine field of that order, which would split it.", "The remaining notes are on the crystal's structure and ground state.", "r²SCAN can choose the wrong magnetic order, or give one to a crystal that really has none."], "caution": "The crystal's structure or ground state is in some doubt; see the notes after the results.", "values": {"sites": {"Rb": {"Vzz_1e21_V_per_m2": 0.01, "asymmetry": 0.0, "isotope": "87Rb", "quadrupole_coupling_size_MHz": 0.032, "highest_NQR_line_MHz": 0.016}, "As": {"Vzz_1e21_V_per_m2": 0.011, "asymmetry": 0.0, "isotope": "75As", "quadrupole_coupling_size_MHz": 0.084, "highest_NQR_line_MHz": 0.042}, "F": {"Vzz_1e21_V_per_m2": 13.2, "asymmetry": 0.0, "Vzz_axis": "along ⟨100⟩ (towards a neighbouring As)"}}}, "structure": {"cell": {"a": 8.6}, "sites": [["Rb", "8c", 0.25, 0.25, 0.25], ["As", "4a", 0, 0, 0], ["F", "24e", 0.2203, 0, 0]], "relaxed_in": "r²SCAN", "starting_structure": "a calculated one from the Alexandria database"}, "ground_state": {"method": "r²SCAN", "program": "dft", "energy_above_hull_meV_per_atom": 102, "magnetic_order": "antiferromagnetic"}, "notes_on_the_results": {"notes": ["Among the atoms of F, Vzz lies along 3 different directions.", "By Löwdin's projections, F's p orbital along the axis of Vzz holds 1.72 electrons, and the two across it 1.95 each on average. These counts move charge from anions to cations, so they compare only between sites with like neighbours, and to about 0.03 electron. In our tests such counts followed large changes of a gradient, but not always those of about 10%.", "The remaining notes are on the crystal's structure and ground state.", "Where a spin is spread over several atoms, as here, the gap in r²SCAN was typically about half of HSE06's in our tests."]}, "run_times": {"this_property": ["r²SCAN single point with electric field gradients (18 atoms, 108 k-points, spin-polarised): 67 s on 4 vCPUs (Intel Xeon).", "r²SCAN single point (18 atoms, 108 k-points, spin-polarised): 77 s on 4 vCPUs (Intel Xeon).", "Together these used 9.6 vCPU-minutes."]}}